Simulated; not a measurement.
{"formula": "ZnBeSe2", "space_group": "I-42d", "property": "point defect", "of": {"defect": "Zn on Be's site"}, "method": {"name": "r²SCAN supercell at one k-point, searched from several starting structures in PBEsol, corrected for its size, and set against HSE06's band edges", "program": "VASP 6.6.1, with our DFT code for the band edges and the permittivity, and pydefect 0.10.1 for the correction", "known_error": "This sort of defect wasn't checked systematically, but donors' levels deeper than 0.1 eV were 0.4 eV from measured ones on average, and anion vacancies' 0.6 eV; formation energies were 0.5 eV off for Schottky and Frenkel pairs, nearly all in halides, and a like calculation of neutral oxygen vacancies was 0.8 eV off."}, "notes": ["Charges from +2 to −2 were calculated, in a supercell of 48 atoms whose images lie 10.1 Å apart. There, at one mean-value k-point, away from Γ, VASP relaxed 16 defect structures with PBEsol, and then, with r²SCAN, the best at each charge that the defect held. A relaxation stops, often at its first step in the second functional, once it is predicted to gain under 4 meV more in the first or 8 meV in the second, and that gain is counted. One that runs out of steps may have up to 50 meV left. The size correction (after Kumagai and Oba) uses a static permittivity of 8.6 to 8.7 by axis.", "An electron that might trap itself beside it wasn't sought. Only the nearest neighbours are listed, so longer bonds may be left out. HSE06 often makes so wide a gap too narrow, by a few tenths of an eV or, in the widest, by over 2 eV, so levels may lie further from one edge or both than is given, and one just inside the true gap may be missed. The edges' error also passes into the formation energies of charged states, and of those with a shallow or localised carrier.", "The remaining notes are on the crystal's structure and ground state.", "The gap in r²SCAN is typically 20 to 30% too narrow, by our tests."], "structure": {"cell": {"a": 5.434, "c": 10.711}, "sites": [["Zn", "4a", 0, 0, 0], ["Be", "4b", 0, 0, 0.5], ["Se", "8d", 0.2815, 0.25, 0.125]], "relaxed_in": "r²SCAN", "starting_structure": "a calculated one, made by putting other elements into a structure from the Materials Project or the Crystallography Open Database and relaxing it with the learned potential PET-OMat"}, "values": {"host_band_gap_eV": 3.61, "stable_charges": [0], "transition_levels": [], "formation_energy_with_fermi_level_at_valence_band_top_eV": {"0": 0.13, "-2": 7.67}, "formation_energy_with_fermi_level_in_mid_gap_eV": 0.13, "growth_for_these_energies": {"favours_the_defect": "most", "chemical_potentials_from_elements_at_0_K_eV": {"Zn": 0.0, "Be": -0.18}, "in_equilibrium_with": ["the phases into which the crystal would decompose, in its place", "solid BeSe from the Materials Project", "solid ZnSe from the Materials Project"]}}, "ground_state": {"method": "r²SCAN", "program": "our DFT code", "energy_above_hull_meV_per_atom": 10, "magnetic_order": "none"}, "notes_on_the_results": {"notes": ["Aligned by the mean electrostatic potential, HSE06's valence-band top lies 0.34 eV below r²SCAN's, and its conduction-band bottom 0.11 eV above r²SCAN's, whose gap is 3.16 eV with the supercell's settings. Unless it is said below, a deep level stays put while those edges move, so its depth changes by that edge's shift.", "The defect is neutral at every Fermi level, with no level in the gap. No negative state was found to be stable in the gap (though the crossing (0/−2) lies only 0.16 eV inside the conduction band).", "At a charge of 0, it has 4 Se at 2.41 Å, where Be had 4 Se at 2.25 Å.", "At a charge of −2 it or the atoms near it can rearrange, but the best such structure that was found misses being stable by 0.32 eV where it comes nearest: it has 4 Se at 2.43 to 2.95 Å and 2 Zn at 2.50 to 2.56 Å, where Be had 4 Se at 2.25 Å, and lies 0.8 Å off the site, and 2 Zn atoms have moved 0.7 to 0.8 Å towards the defect's site.", "These energies put the crystal 10 meV per atom above its competing phases of other formulas, which is within the functional's error, so it is taken as level with them, which narrows the chemical potentials' range or fixes them."]}, "run_times": {"this_property": ["Our DFT code, r²SCAN single point (8 atoms, 75 k-points): 7 s on 4 vCPUs (AMD EPYC).", "Our DFT code, HSE06 single point with band energies (8 atoms, 32 k-points, bands at 1 k-point): 26 s on 16 vCPUs (AMD EPYC).", "Our DFT code, r²SCAN single point with band energies (8 atoms, 147 k-points, bands at 4 k-points): 8 s on 4 vCPUs (AMD EPYC).", "Our DFT code, r²SCAN DFPT Γ-point phonons, permittivity and Born charges with their ground state (8 atoms, 75 k-points, further k-points of its own for the field's response): 17 s on 16 vCPUs (AMD EPYC).", "pydefect, finite-size charge corrections, 14 runs: 2 s each on 4 vCPUs, summing to 28 s.", "Its runs, timed or not, include those on the perfect crystal, and any on an element, but not those behind its hull of competing phases."]}}